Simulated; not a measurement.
{"formula": "C21H15FO2S", "space_group": "P2_1", "property": "Bader charges", "method": {"name": "r²SCAN+rVV10, with Bader's analysis of the density", "program": "our DFT code", "known_error": "In our tests on over 100 crystals, our DFT code's and VASP's mean charges of an element differed by 0.01 e in the median, and by about 0.3 e at most, in perchlorates, where our DFT code's match a calculation with all the electrons."}, "notes": ["Sites are numbered by element in the order of the structure's list, and are given only where an element's atoms differ by 0.05 e or more.", "A Bader charge is not an oxidation state: in a salt it's usually smaller, and in an alloy it also counts how the atoms share the space.", "Our own script averages the atoms' charges, and gives any maximum of the density on a bond between two like atoms of a non-metal or metalloid to those atoms.", "The remaining notes are on the crystal's structure and ground state.", "In a crystal of molecules, the gap in r²SCAN+rVV10 was typically 35 to 45% narrower than by G₀W₀ in our tests."], "values": {"mean_charges_e": {"C": 0.03, "H": 0.07, "O": -1.24, "S": 1.38, "F": -0.7}, "charges_of_unlike_sites_e": {"C1": 0.03, "C2": 0.01, "C3": -0.2, "C4": 0.44, "C5": -0.18, "C6": -0.03, "C7": -0.01, "C8": 0.47, "C9": 0.0, "C10": -0.05, "C11": 0.02, "C12": 0.43, "C13": -0.02, "C14": 0.0, "C15": -0.04, "C16": -0.02, "C17": -0.05, "C18": -0.05, "C19": -0.05, "C20": 0.01, "C21": -0.02, "H1": 0.08, "H2": 0.08, "H3": 0.1, "H4": 0.06, "H5": 0.05, "H6": 0.06, "H7": 0.07, "H8": 0.13, "H9": 0.06, "H10": 0.07, "H11": 0.04, "H12": 0.04, "H13": 0.05, "H14": 0.1, "H15": 0.1, "O1": -1.34, "O2": -1.15}, "mean_basin_volumes_Å3": {"C": 10.5, "H": 6.3, "O": 16.7, "S": 16.8, "F": 16.5}}, "structure": {"cell": {"a": 9.954, "b": 6.865, "c": 11.902, "beta": 108.58}, "sites": [["C", "2a", -0.0115, 0.0091, 0.078], ["C", "2a", 0.009, 0.0234, 0.8789], ["C", "2a", 0.036, 0.8363, 0.6293], ["C", "2a", 0.0712, 0.5173, 0.0437], ["C", "2a", 0.0931, 0.528, 0.2377], ["C", "2a", 0.1354, 0.0063, 0.122], ["C", "2a", 0.1564, 0.0244, 0.9247], ["C", "2a", 0.225, 0.5237, 0.2237], ["C", "2a", 0.2207, 0.0134, 0.0473], ["C", "2a", 0.3269, 0.4876, 0.8018], ["C", "2a", 0.3673, 0.5176, 0.3066], ["C", "2a", 0.362, 0, 0.5351], ["C", "2a", 0.3766, 0.0073, 0.0979], ["C", "2a", 0.3801, 0.0733, 0.6473], ["C", "2a", 0.3933, 0.4182, 0.916], ["C", "2a", 0.3915, 0.4425, 0.4209], ["C", "2a", 0.4084, 0.5691, 0.7384], ["C", "2a", 0.4453, 0.0793, 0.2118], ["C", "2a", 0.4602, 0.9273, 0.0345], ["C", "2a", 0.4727, 0.9331, 0.4993], ["C", "2a", 0.4833, 0.5802, 0.2731], ["H", "2a", 0.0403, 0.2181, 0.3816], ["H", "2a", 0.0754, 0.5004, 0.8637], ["H", "2a", 0.0738, 0.8413, 0.553], ["H", "2a", 0.1231, 0.8209, 0.7119], ["H", "2a", 0.1854, 0.993, 0.2169], ["H", "2a", 0.22, 0.0382, 0.8664], ["H", "2a", 0.2135, 0.4716, 0.7607], ["H", "2a", 0.2893, 0.1254, 0.6702], ["H", "2a", 0.3042, 0.3868, 0.4471], ["H", "2a", 0.3314, 0.3541, 0.9665], ["H", "2a", 0.3582, 0.6235, 0.6492], ["H", "2a", 0.3836, 0.1446, 0.262], ["H", "2a", 0.4106, 0.8652, 0.9472], ["H", "2a", 0.4529, 0.8737, 0.4113], ["H", "2a", 0.4661, 0.6369, 0.1847], ["O", "2a", 0.0595, 0.2192, 0.656], ["O", "2a", 0.2128, 0.5179, 0.1058], ["S", "2a", 0.053, 0.5651, 0.3701], ["F", "2a", 0.2297, -0.0073, 0.4559]], "relaxed_in": "r²SCAN+rVV10", "starting_structure": "a measured one from the Crystallography Open Database"}, "ground_state": {"method": "r²SCAN+rVV10", "program": "our DFT code", "energy_above_hull_meV_per_atom": 224, "magnetic_order": "none"}, "notes_on_the_results": {"notes": ["The remaining notes are on the crystal's structure and ground state.", "Its volume ends 5% smaller than in the measured structure from which it began. The calculation leaves out thermal and zero-point expansion."]}, "run_times": {"this_property": ["Our DFT code, r²SCAN+rVV10 single point with Bader charges (80 atoms, 54 k-points): 1.8 min on 16 vCPUs (Intel Xeon)."]}}